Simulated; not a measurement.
{"subject": "A step of wet etching: the Ge–H bond of GeH(GeH₃)₂–H, attacked in water by HO₂⁻, as an oxidant, with 6 further water molecules", "context": "The cluster is a free molecule that stands for one site of germanium, with no lattice to hold it. The etchant is met in the SC-1 clean. Clusters and etchants are crossed systematically, so this needn't be a workable etch, and one step's rate isn't a film's etch rate.", "cluster_smiles": "[GeH3][GeH:1]([GeH3])[H:2]", "etchant_smiles": "[O-:3][OH:4]", "numbered_atoms": "1 is the centre, 2 leaves it, and 3 or an atom like it attacks, and parts from 4. Protons on N, O, S and halogens are free to move, so the names are of the starting forms.", "total_charge": -1, "method": {"search": "A learned potential (OrbMol-v2), with a correction for the solvent that we fitted to DFT, searched at random for the complexes, intermediates and saddles, with protons passing directly or by way of the other molecules. It kept only paths on which the named etchant breaks the named bond, though a water may bind the centre too, and which leave the cluster's other bonds whole. So an attack by another of the molecules, on another bond or on a capping group may be faster. Most of that search ran on a quicker network that we taught to copy the potential, which then refined the lowest. All structures are closed shells, so no path by way of radicals, or of the solid's own electrons and holes, was searched.", "structures_and_vibrations": "B3LYP-D4 in PySCF, in a C-PCM continuum of water with SMD's radii (but at least 2 Å for metals), then converged the lowest candidates, followed each saddle downhill to both its ends by relaxations in short steps, and gave the vibrations, by differences of its forces. Its basis is def2-SVP on H to F, and def2-TZVP on heavier atoms without the main groups' f functions, with diffuse functions on N, chalcogens and halogens. Every structure, vibration and energy here is from DFT or beyond. ", "energies": "Final energies are single points by PySCF, in the def2-TZVPD basis with density fitting, in SMD's continuum of water at 25 °C, with SMD18's radii for Br and I and at least 2 Å for each metal. Elements past Kr have def2's scalar-relativistic core potentials, and there is no other relativity, no spin–orbit coupling and no counterpoise correction. The second continuum is C-PCM, with 1.2 times the van der Waals radii (1.32 Å for H, and at least 2.4 Å for metals) and no surface tensions. The values in a vacuum are on the same structures. There most ions with two or more negative charges don't bind their last electrons, which only the basis holds in. CCSD(T) is a composite estimate of its basis limit in a vacuum, with ωB97M-V's solvation energy added: Hartree–Fock in quadruple zeta, MP2's correlation extrapolated from triple and quadruple zeta (both by PySCF), and Psi4's DLPNO-CCSD(T) less its local MP2 in triple zeta, with its normal cut-offs, but for a tight one on pairs and looser ones on triples. The bases are jun-cc-pV(n+d)Z for H, B to F and Al to Cl, cc-pwCVnZ for the d block, and aug-cc-pwCVnZ less its highest diffuse shell for the heavier p block, with core potentials from Cu on. The d block's outer cores and the heavier p block's d shells are correlated, and other cores are frozen. On 14 small reactions of ours, the local approximation was 0.014 eV (0.6% of their mean size) from canonical CCSD(T) on average, and at most 0.04 eV (3%), and bound every complex a little too weakly.", "charges_and_bond_orders": "Charges, Wiberg's bond orders (both in intrinsic atomic orbitals) and frontier levels are ωB97M-V's in SMD. Atoms are numbered by their lines in that point's own structure, and angles are in degrees.", "free_energies": "A free energy adds to each method's energy the zero-point and thermal terms of a rigid rotor and harmonic oscillator, with Grimme's free-rotor entropy for soft modes, at 1 mol/L. Each state is the lowest arrangement that was found for it, with no symmetry number or entropy of conformers, so values are for one bond. Changes of conformer and of hydrogen bonds, the moves of protons away from an intermediate's centre or within the reactants' and products' complexes, and a metal's uptake of water are all taken to be fast.", "barriers_and_rates": "The barrier is the largest rise in free energy along the path, from the separate reactants, their complex, or any intermediate that is reached before that rise's top. B3LYP-D4, with estimated thermal terms, judges which minima off the path are so reached. But where such a minimum seemed deep enough to raise the barrier, and its way in lay within about 30 kJ/mol of that top, ωB97M-V at 25 °C settles it for all methods. Every method's barrier is along the path that is lowest by ωB97M-V, which needn't be its own lowest. Rates are Eyring's, with no tunnelling or recrossing. The continuum is that of pure water at 25 °C at every temperature, which is a rough stand-in for a hot or concentrated bath, and its own entropy is counted in the energy. Bringing molecules together costs a gas's entropy here, so a barrier from the separate reactants probably grows too fast with temperature, by roughly 15 kJ/mol in 100 K, and these rates give no reliable activation energy."}, "known_errors": "These calculations missed their check against measurements, in every method. On 31 measured rates of molecules in water, ωB97M-V's barriers are 13 kJ/mol (17%) off on average, which is over a hundredfold in rate. It orders 49 of 53 clearly different pairs of molecules' rates rightly, but its differences are about as far off as the measured ones are large. Against 19 etch rates of Si, Ge and their compounds, each taken as one site's barrier, it's 27 kJ/mol (30%) off, and orders only 16 of 21 clear pairs rightly, so it doesn't predict selectivities. Its 22 activation energies are 30 kJ/mol (51%) too low on average. No molecule tested an oxidation, fluoride's attack on Si, or any bond of Si or Ge but Si–O, and nothing tested HfO₂, ZrO₂, a low-k film or any III–V compound but AlN. For bonds of Ge, ωB97M-V rightly makes SiGe slower than Si in TMAH, but with a barrier 40 kJ/mol (46%) too high. That of Ge in H₂O₂ is 57 (83%) too high, which wrongly makes it slower than Si there, though it really etches far faster. In our oxidations by peroxides, ωB97M-V is on average 14 kJ/mol (about 12% of the barrier) above CCSD(T) at 100 highest saddles whose O–O is over 1.7 Å, by up to 49, but on average level with it at 292 shorter ones. So a barrier with a long O–O is probably too high, and its choice between two mechanisms with unlike O–O lengths is unreliable. The products' complex is the lowest oxidised form that was found, which may lie further steps beyond the last saddle. In our own tests, three new searches in place of the one, with an earlier and less thorough way of following them up, moved 102 barriers by 4 kJ/mol (6%) on average, 13 of them by over 10, and by at most 26. Converging and vibrating the structures again in a triple-zeta basis on every atom moved 21 smaller cases' barriers by 1.2 kJ/mol (1.4%) on average, and by at most 4. The forces leave out the grid's response. Adding it, on a finer grid, moved 34 structures' free energies by 0.3 kJ/mol on average (0.4% of a typical barrier), and by at most 3.", "separate_reactants": {"about": "The zero of every level is the cluster alone at 1 mol/L, and the etchant together with its waters at 1 mol/L, each in the continuum. The etchant's waters are arranged as in a further search, for forms with fewer hydrogen bonds, whose softer vibrations lower the free energy. ", "cluster": {"centre": "Ge2", "centre's_charge": 0.15, "centre's_neighbours": [{"atoms": "Ge2–H7", "group": "H, which leaves", "length_ang": 1.546, "bond_order": 0.97, "charge": -0.08}, {"atoms": "Ge2–Ge1", "group": "GeH₃", "length_ang": 2.437, "bond_order": 0.99, "charge": 0.28, "angle_from_the_leaving_atom": 110}, {"atoms": "Ge2–Ge3", "group": "GeH₃", "length_ang": 2.437, "bond_order": 0.99, "charge": 0.28, "angle_from_the_leaving_atom": 110}, {"atoms": "Ge2–H8", "group": "H", "length_ang": 1.546, "bond_order": 0.97, "charge": -0.08, "angle_from_the_leaving_atom": 107}], "highest_filled_eV": -9.348, "lowest_empty_eV": 1.337}, "etchant_with_its_waters": {"molecules": "HO₂⁻ + 6 H₂O", "highest_filled_eV": -8.924}}, "mechanism": "oxidation in one step", "lowest_path_found": [{"point": "the reactants' complex", "molecules": "Ge₃H₈ + HO₂⁻ + 6 H₂O", "free_energy_at_25_C_kJ_per_mol": {"ωB97M-V": 32.8, "PBE0-D3(BJ)": 27.3, "r²SCAN-D4": 30.5, "LC-ωPBE-D3(BJ)": 31.1, "ωB97M-V in C-PCM": 39.9}, "energy_without_thermal_terms_by_ωB97M-V_kJ_per_mol": -29.0, "centre": "Ge2", "centre's_charge": 0.14, "centre's_neighbours": [{"atoms": "Ge2–H4", "group": "H, which leaves", "length_ang": 1.542, "bond_order": 0.96, "charge": -0.08}, {"atoms": "Ge2–Ge1", "group": "GeH₃", "length_ang": 2.434, "bond_order": 1.0, "charge": 0.27, "angle_from_the_leaving_atom": 110}, {"atoms": "Ge2–Ge3", "group": "GeH₃", "length_ang": 2.439, "bond_order": 0.99, "charge": 0.27, "angle_from_the_leaving_atom": 110}, {"atoms": "Ge2–H16", "group": "H", "length_ang": 1.547, "bond_order": 0.97, "charge": -0.07, "angle_from_the_leaving_atom": 107}]}, {"point": "saddle 1", "what": "Between the two ends of its descents, Ge2–O5 forms, H4–O5 forms, Ge2–H4 breaks and O5–O6 breaks.", "unstable_mode_per_cm": "761i", "that_mode_mostly_changes": ["H4–O5", "Ge2–H4", "O5–O6"], "free_energy_at_25_C_kJ_per_mol": {"ωB97M-V": 143.6, "PBE0-D3(BJ)": 114.9, "r²SCAN-D4": 83.5, "LC-ωPBE-D3(BJ)": 167.9, "ωB97M-V in C-PCM": 153.6}, "energy_without_thermal_terms_by_ωB97M-V_kJ_per_mol": 85.4, "centre": "Ge2", "centre's_charge": 0.18, "centre's_neighbours": [{"atoms": "Ge2–H4", "group": "H, which leaves", "length_ang": 1.657, "bond_order": 0.62, "charge": 0.06}, {"atoms": "Ge2–Ge1", "group": "GeH₃", "length_ang": 2.437, "bond_order": 0.98, "charge": 0.29, "angle_from_the_leaving_atom": 106}, {"atoms": "Ge2–Ge3", "group": "GeH₃", "length_ang": 2.435, "bond_order": 0.99, "charge": 0.28, "angle_from_the_leaving_atom": 110}, {"atoms": "Ge2–O5", "group": "O(O)", "length_ang": 2.882, "bond_order": 0.16, "charge": -0.61, "hydrogen_bonds_accepted": 2, "angle_from_the_leaving_atom": 10}, {"atoms": "Ge2–H16", "group": "H", "length_ang": 1.548, "bond_order": 0.96, "charge": -0.06, "angle_from_the_leaving_atom": 105}], "other_changing_bonds": [{"atoms": "H4–O5", "length_ang": 1.289, "bond_order": 0.33}, {"atoms": "O5–O6", "length_ang": 1.807, "bond_order": 0.6}], "other_imaginary_modes_counted_as_real_per_cm": ["32i"]}, {"point": "the products' complex", "molecules": "Ge₃H₇O⁻ + 7 H₂O", "free_energy_at_25_C_kJ_per_mol": {"ωB97M-V": -320.1, "PBE0-D3(BJ)": -326.8, "r²SCAN-D4": -327.5, "LC-ωPBE-D3(BJ)": -320.4, "ωB97M-V in C-PCM": -326.3}, "energy_without_thermal_terms_by_ωB97M-V_kJ_per_mol": -400.1, "centre": "Ge2", "centre's_charge": 0.58, "centre's_neighbours": [{"atoms": "Ge2–H4", "group": "H(O), which leaves", "length_ang": 2.876, "bond_order": 0, "charge": 0.36}, {"atoms": "Ge2–Ge1", "group": "GeH₃", "length_ang": 2.448, "bond_order": 0.94, "charge": 0.22}, {"atoms": "Ge2–Ge3", "group": "GeH₃", "length_ang": 2.451, "bond_order": 0.94, "charge": 0.21}, {"atoms": "Ge2–O6", "group": "O", "length_ang": 1.783, "bond_order": 0.86, "charge": -0.95, "hydrogen_bonds_accepted": 2}, {"atoms": "Ge2–H16", "group": "H", "length_ang": 1.557, "bond_order": 0.91, "charge": -0.12}]}], "barrier": {"at_25_C_kJ_per_mol": {"ωB97M-V": 143.6, "PBE0-D3(BJ)": 114.9, "r²SCAN-D4": 83.5, "LC-ωPBE-D3(BJ)": 167.9, "ωB97M-V in C-PCM": 153.6}, "range_over_the_methods_kJ_per_mol": 84.4, "that_range_as_percent_of_ωB97M-V's_barrier": 59, "by_ωB97M-V_it_runs": "from the separate reactants to saddle 1", "its_parts_by_ωB97M-V_kJ_per_mol": {"energy_in_a_vacuum": 66.0, "the_continuum": 19.4, "zero_point_energy": 0.3, "thermal_enthalpy": -1.5, "minus_T_times_entropy": 59.3}, "the_same_rise_by_the_structures'_B3LYP-D4_kJ_per_mol": 113.6}, "rates": [{"celsius": 25, "barrier_by_ωB97M-V_kJ_per_mol": 143.6, "log10_of_the_rate_per_second_with_1_mol_per_L_of_etchant": {"ωB97M-V": -12.4, "PBE0-D3(BJ)": -7.3, "r²SCAN-D4": -1.8, "LC-ωPBE-D3(BJ)": -16.6, "ωB97M-V in C-PCM": -14.1}, "log10_of_the_dilute_rate_constant_from_the_separate_reactants_by_ωB97M-V_L_per_mol_s": -12.4}, {"celsius": 80, "barrier_by_ωB97M-V_kJ_per_mol": 154.4, "log10_of_the_rate_per_second_with_1_mol_per_L_of_etchant": {"ωB97M-V": -10.0, "PBE0-D3(BJ)": -5.7, "r²SCAN-D4": -1.1, "LC-ωPBE-D3(BJ)": -13.6, "ωB97M-V in C-PCM": -11.4}}], "net_reaction": {"about": "That bond's reaction with the neutral reagent, between separate molecules in the continuum with no explicit water, each at 1 mol/L but for water, which is pure. The path's own products may differ from these, as by taking up water. Against eight measured equilibria, ωB97M-V's net reactions are 28 kJ/mol (109%) too favourable for the four in which HF replaces a borate's OH, and 6 (47%) off on average for the rest.", "smiles": "OO + [GeH3][GeH2][GeH3] >> O + [OH][GeH]([GeH3])[GeH3]", "free_energy_at_25_C_kJ_per_mol": {"ωB97M-V": -351.1, "PBE0-D3(BJ)": -346.7, "r²SCAN-D4": -348.1, "LC-ωPBE-D3(BJ)": -351.4, "CCSD(T)": -360.8, "ωB97M-V in C-PCM": -342.4}, "energy_without_thermal_terms_by_ωB97M-V_kJ_per_mol": -367.5}, "starts_in_the_search": 8024, "doubts": ["Some of these results are doubtful; see the notes after them."], "series": ["Ge–H, with H or GeH₃ on the centre, in which what changes is the number of GeH₃ groups on the centre", "MH–H with two M′H₃ groups, in which what changes is the elements M and M′", "GeH(GeH₃)₂–H with each etchant"], "structures_ang": {"the separate cluster": ["Ge 0.078 -1.775 1.013", "Ge -0.942 0.286 0.205", "Ge 0.616 1.564 -1.163", "H 1.325 -1.458 1.865", "H -0.905 -2.591 1.881", "H 0.518 -2.656 -0.175", "H -2.202 -0.053 -0.624", "H -1.400 1.145 1.406", "H -0.028 2.865 -1.689", "H 1.074 0.728 -2.376", "H 1.867 1.945 -0.344"], "the reactants' complex": ["Ge 1.368 0.769 -2.607", "Ge 0.439 2.340 -0.996", "Ge -1.871 2.904 -1.538", "H 0.523 1.759 0.430", "O 0.086 -0.589 2.113", "O -0.199 -1.985 2.447", "O 0.473 0.556 4.444", "O -0.534 -3.052 -0.055", "O 2.103 -2.705 -0.855", "O 2.370 -0.656 0.885", "O -2.067 -1.028 -1.175", "O -2.183 0.260 1.202", "H 1.342 1.392 -4.019", "H 2.829 0.403 -2.272", "H 0.542 -0.533 -2.647", "H 1.288 3.633 -1.010", "H -1.927 4.197 -2.381", "H -2.702 3.131 -0.256", "H -2.543 1.779 -2.349", "H -0.337 -2.396 1.554", "H 0.306 0.108 3.554", "H -0.403 0.637 4.848", "H 0.383 -2.970 -0.410", "H -1.058 -2.358 -0.522", "H 2.657 -3.428 -0.523", "H 2.262 -1.948 -0.227", "H 2.439 0.183 0.405", "H 1.470 -0.608 1.364", "H -1.501 -0.508 -1.765", "H -2.138 -0.481 -0.347", "H -1.278 -0.031 1.573", "H -2.137 1.224 1.134"], "saddle 1": ["Ge 1.624 -2.183 -2.922", "Ge 0.299 -2.293 -0.879", "Ge 1.656 -2.278 1.143", "H -0.688 -0.963 -0.913", "O -1.093 0.212 -0.572", "O -1.883 1.814 -0.304", "O -1.821 -0.553 1.879", "O -0.802 1.999 2.418", "O -0.382 3.266 -2.033", "O 1.321 1.271 -0.866", "O 1.897 1.700 1.754", "O -4.248 0.771 0.465", "H 0.719 -2.056 -4.164", "H 2.557 -0.956 -2.861", "H 2.494 -3.450 -3.070", "H -0.670 -3.501 -0.888", "H 2.400 -3.624 1.277", "H 0.790 -2.079 2.404", "H 2.701 -1.148 1.077", "H -1.477 1.993 0.571", "H -1.536 -0.330 0.942", "H -1.216 -1.255 2.163", "H 0.162 1.898 2.239", "H -1.150 1.080 2.406", "H -1.012 2.792 -1.427", "H 0.441 2.767 -1.873", "H 0.412 0.843 -0.765", "H 1.860 0.616 -1.335", "H 2.222 0.860 2.113", "H 1.768 1.519 0.786", "H -3.948 0.088 1.085", "H -3.395 1.180 0.151"], "the products' complex": ["Ge 3.281 -0.146 -0.816", "Ge 1.754 1.406 0.305", "Ge 1.950 1.198 2.739", "H -0.055 0.062 -1.481", "O -0.228 -0.526 -2.282", "O 0.080 1.053 -0.195", "O -1.808 2.720 -0.776", "O -1.194 -0.302 1.541", "O -3.188 -1.243 -0.130", "O -1.081 -2.922 -0.987", "O -2.798 0.562 -2.254", "O 0.499 -2.424 1.290", "H 4.740 0.061 -0.347", "H 3.256 0.011 -2.353", "H 2.900 -1.610 -0.495", "H 2.106 2.865 -0.108", "H 0.764 1.884 3.456", "H 1.968 -0.281 3.183", "H 3.252 1.852 3.257", "H -0.679 0.288 0.861", "H -1.006 2.138 -0.539", "H -1.457 3.421 -1.344", "H -0.443 -1.404 -1.899", "H -1.281 0.226 2.347", "H -3.148 -0.595 -0.870", "H -2.579 -0.868 0.549", "H -1.890 -2.434 -0.709", "H -0.487 -2.851 -0.206", "H -1.915 0.148 -2.414", "H -2.563 1.392 -1.776", "H -0.074 -1.643 1.498", "H 1.324 -2.039 0.955"]}, "notes_on_the_results": {"doubts": ["The structures' own method gives a barrier 30 kJ/mol lower, so ωB97M-V's own saddle may lie elsewhere."]}, "run_times": ["search by a learned potential (OrbMol-v2) plus a model of solvation (32 atoms): 703 s on 32 vCPUs (AMD EPYC).", "convergence of saddles, with the descents to their ends, by B3LYP-D4 in C-PCM water, in PySCF (32 atoms): 1,516 s on 16 vCPUs (Intel Xeon).", "relaxation of the lowest candidates by B3LYP-D4 in C-PCM water, in PySCF, 2 runs (32 atoms): 729 to 832 s each on 16 vCPUs (AMD EPYC).", "vibrations by B3LYP-D4 in C-PCM water, in PySCF, 3 runs (32 atoms): 1,015 to 1,141 s each on 32 vCPUs (AMD EPYC).", "search by a learned potential (OrbMol-v2) plus a model of solvation, 3 runs (11 to 21 atoms): 18 to 917 s each on 16 vCPUs (AMD EPYC).", "relaxation of the lowest candidates by B3LYP-D4 in C-PCM water, in PySCF, 5 runs (3 to 21 atoms): 17 to 841 s each on 4 vCPUs (AMD EPYC).", "vibrations by B3LYP-D4 in C-PCM water, in PySCF, 3 runs (3 to 11 atoms): 7 to 227 s each on 4 vCPUs (AMD EPYC).", "vibrations by B3LYP-D4 in C-PCM water, in PySCF, 2 runs (12 to 21 atoms): 214 to 324 s each on 16 vCPUs (AMD EPYC).", "search by a learned potential (OrbMol-v2) plus a model of solvation, 2 runs (3 to 4 atoms): 10 to 60 s each on 4 vCPUs (AMD EPYC).", "def2-TZVPD single points in PySCF, in four functionals in SMD water, and in ωB97M-V also in C-PCM and a vacuum, 3 runs (32 atoms): 960 to 1,137 s each on 8 vCPUs (AMD EPYC, Intel Xeon).", "def2-TZVPD single points in PySCF, in four functionals in SMD water, and in ωB97M-V also in C-PCM and a vacuum, 5 runs (3 to 21 atoms): 18 to 374 s each on 4 vCPUs (AMD EPYC)."]}